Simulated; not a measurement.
{"film": "amorphous In–Ga–Zn oxide (In:Ga:Zn = 2:1:2)", "defect": "one added O", "series": "Added O atoms in amorphous In–Ga–Zn oxide (In:Ga:Zn = 2:1:2), from site to site", "method": "Plane-wave PAW DFT in our DFT code, at the one k-point (¼, ¼, ¼) and at the film's own fixed lattice. r²SCAN found the structures, with the middle of a smooth cutoff at 330 eV in the searches and then at 540 eV. HSE06, DD-PBE0 and HISS are single points at those structures, at 510 eV. DD-PBE0 has 1/ε∞ = 0.265 of exact exchange, by the film's calculated ε∞, and HISS is a double range-separated hybrid. An even number of electrons was relaxed without spin, and then tested for a lower magnetic state in r²SCAN, but in the hybrids only at a peroxide's saddles with a narrow gap. \"HSE06, relaxed\" is no single point, but has each structure converged again in HSE06. At each charge DFT relaxed starting structures about the site. Where a first round of those gave a form of the wanted sort, with an even number of electrons, a learned potential proposed more. The lowest form of that sort was taken, which needn't be the lowest in the cell. Where hops were searched, it then settled, step by step, into any lower minimum that it reaches with its charge kept, either over less than 0.2 eV or, if that minimum is no hop away, by a way no higher than its lowest hop. The film wasn't annealed about it. At −2 the added O is an oxide ion like the rest, and is taken to be the one that is left over when all O are matched to the perfect film's sites by the least movement. At 0 two O are bonded, as a peroxide. The first starts lay within about 3.5 Å of the chosen O, and were followed wherever they relaxed to. The charge −1, which has one hole within 4.2 Å of the added O, was searched from their forms. A single hole counts as trapped if two atoms have at least 0.45 of its spin in r²SCAN, by Hirshfeld's moments. r²SCAN tends to spread a hole, and to distort the film too little about it. It may find none where a hybrid would, and the hybrids' single points may bind one too weakly. That, or a missed form, would make the correlation energy U too low. So a hole was also relaxed in HSE06 directly, with the metals pushed back from one O near the defect, and the spin set there. It began from r²SCAN's lowest minimum, or from the form with no hole, and r²SCAN's starts may include its result. In \"HSE06, relaxed\", levels and comparisons between sites take the lower of the two forms, unless that hole went over 4.2 Å away. Where it's over 0.1 eV the lower, those comparisons leave out the other methods' values that involve this charge, as a film's means always do. They leave out those values in every method where HSE06's hole didn't stay at the defect, and r²SCAN's lies over 0.2 eV above one that spread or went elsewhere. A formation energy has the Fermi level at the same method's conduction edge, counts O from ½O₂ at rest, and has Kumagai and Oba's correction for a charge's images. A level (q/q′) is the Fermi level at which those charges' lowest forms tie. Unless they say otherwise, levels are counted from the same method's conduction edge in the perfect cell, with its atoms at rest, so a positive one is in the band. The valence edge is that cell's highest filled level, and a level under it means that the holes would rather be in the band. Two charges' forms may lie at different places, and what is calculated from both then includes the energy of that move. The edges are from a 2×2×2 mesh through Γ. Electrons that spread over more than a quarter of the atoms are the band's, and give no value. Atoms' charges and spins, lengths and harmonic wavenumbers are r²SCAN's, the last with all but the defect's own atoms held. A free energy adds the ideal gases, those atoms' modes and an O₂'s spin states, less the chosen O's three modes for each O of the film that those atoms include or replace, and no other change in the film's vibrations or edges. To see whether the glass itself had relaxed, each of r²SCAN's forms was undone and relaxed, which can miss a gain. A form one hop away wasn't, and may include one. It's the end of a hop that was recorded, and others may end lower. In, Ga and Zn count as bonded to O, F or N within 2.65, 2.35 and 2.5 Å, and to Cl within 0.35 more. Two anions are bonded within 2.1 Å, or 2.3 with Cl. A metal's count of O leaves out an added O₂. Its bond to O is broken or made if it passes that length by 0.15 Å on both sides. Coordinates are in Å from the middle of the defect's anions, or from the O that has most of a lone hole, as are a form's distances to the chosen site and to other forms. The film's change leaves out any atom that is added or taken out, with its bonds.", "film's_making": "The film is modelled by 7 cubic, periodic and stoichiometric cells of 161 atoms, with no surface and no hydrogen of their own. A learned potential cooled each from a melt, at 10 K/ps from 1,900 to 700 K, at no pressure. 1 more of this film's cells was dropped for beginning to crystallise. r²SCAN relaxed the cells to zero pressure, though a cube keeps a shear stress of about 1 GPa, and aged them: it put a vacancy (neutral, and +2) or a proton at each O, or a hydride beside each metal atom, relaxed, undid that and relaxed again, and kept any form that was over 0.04 eV lower with no O–O or metal–metal bond. A wider search can still find lower ones. A sputtered or ALD film isn't made so, and its structure may differ.", "known_errors": "At 30 sites of ten such defects in three compositions, r²SCAN's search was repeated with up to twice the starts and other random shakes. Of their 55 forms, 51 kept their energy within 0.05 eV. The other four differed by 0.3 to 0.5 eV (20 to 35% of r²SCAN's mean gap), two each way, so a search can miss a lower form. In cells four times as large, relaxed again in r²SCAN at the lower cutoff and with no new search, 55 formation energies moved by 0.13 eV, and 39 levels by 0.12 (root mean squares; both about 9% of that gap). Those of charged added O, of two holes and of two trapped electrons moved by up to 0.5. At the same structures, 16 r²SCAN levels differed in VASP by 0.04 eV, and 47 formation energies by 0.08 (root mean squares; 3 and 6% of that gap). From each method's conduction edge, 27 two-electron levels of added O, and of N, F or Cl in an O's place, lay on average 0.60 eV higher in r²SCAN than in the RPA with G₀W₀'s edge, and 0.42 higher in HSE06 (20 and 14% of G₀W₀'s gap). DD-PBE0's and HISS's differed from the RPA's by 2 and 4% of it (root mean squares).", "lab_check": "No energy or level of this defect in an amorphous film was compared with a measurement, so those and their trends with composition are unchecked. We found no sound measured energy of a peroxide of In, Ga or Zn. In crystals, the enthalpies of making Li₂O₂, SrO₂ and BaO₂ from their metals' oxides and O₂ were compared with measured ones, at 298 K and with r²SCAN's harmonic modes. HSE06's were too high by 0.29 eV for each added O (a root mean square; 49% of their size), which misses our bar of 0.2 eV, DD-PBE0's by 49%, HISS's by 41% and r²SCAN's by 27%. HSE06's changes between metals were off by 17% of the measured changes, within our bar of 50%. HSE06's gap of amorphous InGaZnO₄ is 21% under measured ones, and DD-PBE0's and HISS's are 8 to 9% over.", "cell": {"atoms": "In28 Ga14 Zn28 O91", "side_Å": 12.74, "film's_density_g/cm³": 6.03}, "site": "cell 1, site 81, an O that was chosen at random, apart from its cell's others", "cell's_gap_eV": {"r²SCAN": 1.28, "HSE06": 2.4, "DD-PBE0": 3.24, "HISS": 3.3, "HSE06, relaxed": 2.45}, "calculated_static_permittivity_in_the_correction": 13.2, "charges": [{"charge": "0", "starting_structures": "54", "it_is": "a peroxide ion", "bonds": ["O–O at 1.477 Å"], "its_anions": [{"atom": "O", "its_metals_(and_how_many_O_each_has)": "Ga at 1.88 Å (5 O), Zn at 2.01 Å (4 O)", "Bader_charge_e": -0.72}, {"atom": "O", "its_metals_(and_how_many_O_each_has)": "In at 2.12 Å (5 O), Zn at 2.16 Å (5 O), In at 2.50 Å (6 O)", "Bader_charge_e": -0.7}], "from_the_chosen_site_Å": 3.4, "film's_change": {"furthest_move": "O by 0.56 Å", "move_over_0.5_Å": "1 O"}, "atoms_within_3.5_Å_xyz": "O -0.16 0.60 -0.40; O 0.16 -0.60 0.40; Ga 1.20 1.89 -0.34; In 0.57 -1.84 -1.28; Zn -1.88 0.18 -1.35; Zn 1.19 -0.45 2.30; O 1.67 1.34 1.56; In -1.83 -1.83 1.29; O -1.06 -1.25 -2.51; O -2.99 -0.59 -0.01; O -0.80 -3.05 -0.12; O -0.24 -1.78 2.74; O 0.68 2.52 -2.05; O 1.79 -0.76 -2.73; O 2.99 1.41 -0.81; O -1.19 1.89 2.62", "its_own_atoms'_wavenumbers_cm⁻¹": [891, 602, 477, 304, 245, 153], "formation_energy_eV": {"r²SCAN": 0.85, "HSE06": 1.01, "DD-PBE0": 0.99, "HISS": 0.88, "HSE06, relaxed": 0.99}, "to_add_for_a_free_energy_eV": {"against": "0.2 bar of O₂"}}, {"charge": "−1", "starting_structures": "8, of which 6 spread the hole over many atoms", "its_anions": [{"atom": "O", "its_metals_(and_how_many_O_each_has)": "Ga at 1.89 Å (4 O), Zn at 1.98 Å (5 O), Ga at 2.02 Å (5 O)", "Bader_charge_e": -1.17, "spin": 0.28}], "atoms_with_at_least_0.1_of_the_hole's_spin": [{"atom": "O", "its_metals_(and_how_many_O_each_has)": "Zn at 1.98 Å (4 O), Zn at 2.08 Å (5 O), Zn at 2.11 Å (5 O)", "Bader_charge_e": -0.94, "spin": 0.61, "is_the_defect's_own_atom": false}, {"atom": "O", "its_metals_(and_how_many_O_each_has)": "Ga at 1.89 Å (4 O), Zn at 1.98 Å (5 O), Ga at 2.02 Å (5 O)", "Bader_charge_e": -1.17, "spin": 0.28, "from_the_first_Å": 2.32, "is_the_defect's_own_atom": true}], "from_the_chosen_site_Å": 4.64, "film's_change": {"furthest_move": "O by 0.83 Å", "move_over_0.5_Å": "1 O", "bonds_broken": "1 In–O and 1 Ga–O", "bonds_made": "1 In–O"}, "atoms_within_3.5_Å_xyz": "O 0.00 0.00 0.00; Ga 0.86 0.33 1.64; Zn 1.09 -0.86 -1.41; Ga -1.75 0.31 -0.96; O 1.90 0.98 -0.89; O -1.37 2.15 -0.36; O -1.08 -1.11 -2.12; Zn 0.54 2.41 -1.03; O 0.08 -1.05 2.52; Zn -1.70 -1.20 1.80; O -2.80 -0.72 0.15; O 0.44 2.10 2.07; O 1.91 -2.37 -0.52; Zn -1.50 2.19 1.61; O 2.65 0.19 1.95; O -0.82 -3.24 0.24; O -2.46 0.66 2.29", "formation_energy_eV": {"r²SCAN": 0.32, "HSE06": 0.6, "DD-PBE0": 0.24, "HISS": 0.25, "HSE06, relaxed": 0.56}, "of_which_the_images'_correction_in_r²SCAN_eV": 0.09, "the_hole_as_it_relaxed_in_HSE06_directly,_with_that_method's_lengths_and_spins": {"its_anions": [{"atom": "O", "its_metals_(and_how_many_O_each_has)": "Ga at 1.88 Å (4 O), Zn at 1.98 Å (5 O), Ga at 2.03 Å (5 O)", "spin": 0.23}], "atoms_with_at_least_0.1_of_the_hole's_spin": [{"atom": "O", "its_metals_(and_how_many_O_each_has)": "Zn at 2.00 Å (4 O), Zn at 2.13 Å (5 O), Zn at 2.14 Å (5 O)", "spin": 0.72, "is_the_defect's_own_atom": false}, {"atom": "O", "its_metals_(and_how_many_O_each_has)": "Ga at 1.88 Å (4 O), Zn at 1.98 Å (5 O), Ga at 2.03 Å (5 O)", "spin": 0.23, "from_the_first_Å": 2.29, "is_the_defect's_own_atom": true}], "from_the_chosen_site_Å": 4.75, "from_the_other_charges'_forms_Å": {"0": 7.9, "−2": 0.6}, "film's_change": {"furthest_move": "O by 0.91 Å", "move_over_0.5_Å": "1 O", "bonds_broken": "1 In–O and 1 Ga–O", "bonds_made": "1 In–O"}, "formation_energy_eV": {"HSE06, relaxed": 0.56}}}, {"charge": "−2", "starting_structures": "39", "it_is": "an oxide ion", "its_anions": [{"atom": "O", "its_metals_(and_how_many_O_each_has)": "Ga at 1.91 Å (5 O), Ga at 1.97 Å (5 O), Zn at 2.00 Å (4 O), Zn at 2.14 Å (5 O)", "Bader_charge_e": -1.32}], "from_the_chosen_site_Å": 4.26, "film's_change": {"furthest_move": "O by 0.67 Å", "move_over_0.5_Å": "1 O", "bonds_made": "1 In–O"}, "atoms_within_3.5_Å_xyz": "O 0.00 0.00 0.00; Ga -1.48 0.56 -1.06; Ga 1.33 0.65 1.29; Zn 1.44 -0.48 -1.31; Zn -1.18 -0.93 1.52; O 0.59 -0.73 2.34; O 2.17 1.24 -0.47; O -0.87 -0.87 -2.30; O -0.99 2.41 -0.43; O -2.65 -0.41 -0.02; O -0.46 -2.96 0.19; Zn 0.96 2.65 -1.05; Zn -1.10 2.38 1.54; O 2.28 -2.06 -0.52; O -2.06 0.86 2.21; Ga -0.96 -2.58 -1.59; O 0.85 2.36 1.99", "its_own_atoms'_wavenumbers_cm⁻¹": [608, 452, 374], "highest_filled_Kohn–Sham_level,_where_it's_over_the_valence_edge_and_lies_at_the_defect,_from_the_conduction_edge_eV": {"HSE06": -1.82, "DD-PBE0": -2.66, "HISS": -2.71, "HSE06, relaxed": -1.87}, "formation_energy_eV": {"r²SCAN": -0.57, "HSE06": -0.63, "DD-PBE0": -1.36, "HISS": -1.44, "HSE06, relaxed": -0.7}, "of_which_the_images'_correction_in_r²SCAN_eV": 0.41, "to_add_for_a_free_energy_eV": {"against": "0.2 bar of O₂", "100 °C": 0.4, "250 °C": 0.55}}], "between_the_charges'_forms_in_r²SCAN_Å": {"0 and −1": 7.8, "0 and −2": 7.3, "−1 and −2": 0.5}, "levels_from_the_conduction_edge_eV": {"(0/−2)": {"r²SCAN": -0.71, "HSE06": -0.82, "DD-PBE0": -1.18, "HISS": -1.16, "HSE06, relaxed": -0.85}, "(0/−1)": {"r²SCAN": -0.53, "HSE06": -0.4, "DD-PBE0": -0.75, "HISS": -0.63, "HSE06, relaxed": -0.43}, "(−1/−2)": {"r²SCAN": -0.89, "HSE06": -1.23, "DD-PBE0": -1.6, "HISS": -1.7, "HSE06, relaxed": -1.26}}, "those_levels_over_the_valence_edge_eV": {"(0/−2)": {"r²SCAN": 0.56, "HSE06": 1.58, "DD-PBE0": 2.06, "HISS": 2.13, "HSE06, relaxed": 1.6}, "(0/−1)": {"r²SCAN": 0.75, "HSE06": 1.99, "DD-PBE0": 2.48, "HISS": 2.67, "HSE06, relaxed": 2.02}, "(−1/−2)": {"r²SCAN": 0.38, "HSE06": 1.17, "DD-PBE0": 1.64, "HISS": 1.6, "HSE06, relaxed": 1.19}}, "correlation_energy_U,_the_second_electron's_level_less_the_first's_eV": {"r²SCAN": -0.36, "HSE06": -0.83, "DD-PBE0": -0.85, "HISS": -1.07, "HSE06, relaxed": -0.83}, "stablest_of_these_charges_at_the_conduction_edge,_before_any_hop": {"r²SCAN": "−2", "HSE06": "−2", "DD-PBE0": "−2", "HISS": "−2", "HSE06, relaxed": "−2"}, "those_methods_agree_on_it": true, "note_on_the_runs": "A run of rough relaxations has up to four, with the time of all and the steps of the longest.", "run_times": ["rough r²SCAN relaxations of a search, in our DFT code, 37 runs (161 to 162 atoms): 118 to 1,303 s each on 4 vCPUs (AMD EPYC, Intel Xeon).", "relaxations with a learned potential, and not DFT, 2 runs (162 atoms): 4 to 5 s each on one shared H100.", "r²SCAN relaxation and single point, in our DFT code, 4 runs (162 atoms): 168 to 557 s each on 8 vCPUs (AMD EPYC, Intel Xeon).", "single points in HSE06, DD-PBE0, HISS, with the search for lower states, in our DFT code, 4 runs (162 atoms): 42 to 143 s each on one H100.", "HSE06 relaxation and single point, in our DFT code, 5 runs (162 atoms): 23 to 59 s each on one H100.", "r²SCAN force constants by finite differences, in our DFT code, 3 runs (161 to 162 atoms): 152 to 350 s each on 8 vCPUs (AMD EPYC).", "the molecule O₂ in each method, in our DFT code (2 atoms): 48 s on one H200.", "rough r²SCAN relaxations of a search, in our DFT code (161 atoms): 8 s on one H200.", "r²SCAN relaxation and single point, in our DFT code (161 atoms): 17 s on one H200.", "single points in HSE06, DD-PBE0, HISS, with the search for lower states, in our DFT code (161 atoms): 44 s on one H200.", "HSE06 relaxation and single point, in our DFT code (161 atoms): 26 s on one H200.", "single points in r²SCAN, HSE06, DD-PBE0, HISS, with the search for lower states, in our DFT code (161 atoms): 134 s on one H200.", "single points in HSE06, with the search for lower states, in our DFT code (161 atoms): 34 s on one H200."]}